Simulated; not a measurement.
{"formula": "Sr8Bi5I", "space_group": "I-4", "property": "orbital make-up of the electronic states", "method": {"name": "r²SCAN+rVV10, with Löwdin's projections of the states", "program": "our DFT code", "known_error": "In our tests on 61 crystals, our DFT code and VASP agreed within 0.05 eV on a centre and 1 point on a share nine times in ten, but another choice of orbitals often changes a share by 10 to 60% of itself, and typically moves a centre by 0.1 eV, or by 0.3 for an early metal's d and 0.7 for a metal's p."}, "notes": ["Our DFT code projects the states on free atoms' orbitals, made orthogonal by Löwdin's method, and our own script averages over energy, so counts and shares are approximate.", "A shell's centre is the mean energy of the middle 80% of its filled states, over all its element's atoms, and its marks are the means around their 10% and 90% points. Its count includes its share of the bonds, so a formally empty shell has one too.", "Energies are from the valence-band top, and states are counted down to −17 eV. A shell may have gaps between its marks, so its centre is a mean and needn't be a level. Weight in a distant band can pull a mark far out, and the centre too.", "The shares of the highest filled and the lowest empty state are means over any states that are degenerate with them. Those within 0.3 eV can differ, since a flatter band nearby can outweigh that state.", "The empty d shell of Sr is projected on for the shares, and not for the counts.", "The d shell of Sr is wide enough to take in part of the neighbours' states, so its weight in the filled states can be too high.", "These states are calculated without spin–orbit coupling, which would split Bi 6p and I 5p, and could mix or swap the make-up of the band edges.", "The remaining notes are on the crystal's structure and ground state.", "The ground state's two gaps alone don't show whether spin–orbit coupling has inverted the bands.", "Without spin–orbit coupling, the gap in r²SCAN+rVV10 of a compound of Pb, Bi or Po can be far wider than the real one, as it is in PbTe and Bi₂Te₃.", "With spin–orbit coupling a gap in r²SCAN+rVV10 is usually too narrow, unless the bands are inverted, so it needn't be nearer the real one than the gap without."], "caution": "Some of these results are doubtful; see the notes after them.", "structure": {"cell": {"a": 10.13, "c": 10.132}, "sites": [["Sr", "8g", 0.0738, 0.1678, 0.3017], ["Sr", "8g", 0.0748, 0.3151, 0.9326], ["Bi", "2a", 0, 0, 0], ["Bi", "8g", 0.1318, 0.2492, 0.6175], ["I", "2c", 0, 0.5, 0.25]], "relaxed_in": "r²SCAN+rVV10", "starting_structure": "a calculated one from the Alexandria database"}, "values": {"filled_shells": {"Bi 6s": {"electrons_per_atom": 1.8, "centre_eV": -9.86, "lower_mark_eV": -10.1, "upper_mark_eV": -9.7}, "Bi 6p": {"electrons_per_atom": 4.9, "centre_eV": -1.3, "lower_mark_eV": -2.3, "upper_mark_eV": -0.5}, "I 5p": {"electrons_per_atom": 5.7, "centre_eV": -4.79, "lower_mark_eV": -4.8, "upper_mark_eV": -4.1}}, "shares_within_0.3_eV_of_the_valence_band_top_percent": {"Bi 6p": 72, "Sr 4d": 23, "I 5p": 1, "the rest": 3}, "shares_within_0.3_eV_of_the_conduction_band_bottom_percent": {"Sr 4d": 42, "Bi 6s": 12, "Bi 6p": 5, "I 5p": 1, "the rest": 41}, "shares_of_the_highest_filled_state_percent": {"Bi 6p": 78, "Sr 4d": 17, "I 5p": 2, "the rest": 3}, "shares_of_the_lowest_empty_state_percent": {"Bi 6s": 20, "Sr 4d": 19, "the rest": 60}}, "ground_state": {"method": "r²SCAN+rVV10", "program": "our DFT code", "energy_above_hull_meV_per_atom": 0, "magnetic_order": "none"}, "notes_on_the_results": {"notes": ["The rest of the states lies in shells that aren't named, such as most elements' outer s, or in no orbital, as between the atoms. At the conduction-band bottom it is so large that the named shells are a poor description. Most metals' empty p shells aren't projected on, so their neighbours' counts and shares take in part of that weight."]}, "run_times": {"this_property": ["Our DFT code, r²SCAN+rVV10 single point with density of states, 2 runs (14 atoms, 4×4×4 k-mesh, 8×8×8 k-mesh for the density of states): 1.8 to 2.0 min each on 16 vCPUs (Intel Xeon).", "Of these, the runs added for the analysis of the shells (methods run: r²SCAN+rVV10) used 29 vCPU-minutes.", "Of these, the runs added for the analysis of the band edges (methods run: r²SCAN+rVV10) used 32 vCPU-minutes.", "A calculation may also rest on runs that weren't added for it."]}}